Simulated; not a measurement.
{"formula": "Mg2GaAl9", "space_group": "P4/mmm", "property": "plasma frequency and Fermi velocity", "method": {"name": "r²SCAN", "program": "The DFT code and BoltzTraP2 26.3.1", "known_error": "In our tests on 28 metals, its plasma frequencies missed the measured ones by 13% in the median and were mostly too high, most of all in the magnets Fe and FeSn, at 1.7 and 2.6 times the measured."}, "notes": ["BoltzTraP2 interpolated the bands from 4416 irreducible k-points. The sums over the Fermi surface are at 300 K, without spin–orbit coupling. The plasma frequency is Drude's, unscreened. All electrons are taken to have one mean free path λ, which isn't calculated. Correlations that make electrons heavier are left out."], "structure": {"cell": {"a": 4.073, "c": 12.241}, "sites": [["Mg", "2g", 0, 0, 0.3322], ["Ga", "1a", 0, 0, 0], ["Al", "1c", 0.5, 0.5, 0], ["Al", "2e", 0, 0.5, 0.5], ["Al", "2h", 0.5, 0.5, 0.3307], ["Al", "4i", 0, 0.5, 0.163]], "relaxed_in": "r²SCAN", "starting_structure": "a calculated one from the Alexandria database"}, "values": {"plasma_frequency_eV": 9.16, "rms_fermi_velocity_1e5_m_per_s": 12.3, "resistivity_times_mean_free_path_1e-16_ohm_m2": 7.6, "lowest_plasma_frequency_eV": 8.39, "highest_plasma_frequency_eV": 9.52, "resistivity_times_mean_free_path_along_best_axis_1e-16_ohm_m2": 7.09, "resistivity_times_mean_free_path_along_worst_axis_1e-16_ohm_m2": 8.89}, "ground_state": {"method": "r²SCAN", "program": "dft", "energy_above_hull_meV_per_atom": 68, "magnetic_order": "none"}, "notes_on_the_results": {"notes": ["The plasma frequency is 9.52 eV in the ab plane and 8.39 along c, with a root mean square of 9.16. On their own k-mesh, these sums have 0.36 states per eV and atom at the Fermi level.", "The resistivity times λ is 7.09 × 10⁻¹⁶ Ω m² in the ab plane and 8.89 along c, with a harmonic mean of 7.60."]}, "run_times": {"this_property": ["r²SCAN single point with band energies (12 atoms, 256 k-points, bands at 50 k-points): 13 s on 4 vCPUs (AMD EPYC).", "r²SCAN single point with band energies, 12 runs (12 atoms, 256 k-points): from 6 s (bands at 270 k-points) to 31 s (bands at 1,472 k-points) on 16 vCPUs (AMD EPYC), summing to 2.7 min.", "BoltzTraP2, band interpolation and Boltzmann transport, 5 runs (12 atoms): from 23 s (9 bands, 50 irreducible k-points) to 53 s (10 bands, 1,656 irreducible k-points) on 4 vCPUs (AMD EPYC), summing to 2.6 min.", "BoltzTraP2, band interpolation and Boltzmann transport (12 atoms, 10 bands, 4,416 irreducible k-points): 1.7 min on 32 vCPUs (Intel Xeon).", "Together these used 1.8 vCPU-hours."]}}